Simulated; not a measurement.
{"material": "amorphous SiO₂/largely crystalline HfO₂ with an oxide layer of Ge", "family": "dipole layers between amorphous silica and largely crystalline hafnia", "design": {"dopant": "Ge", "codopant": null, "share": 50}, "added_cations_1e14_per_cm2": {"Ge": 7.26}, "method": "Learned potentials made this structure. NEP89 quenched the two films, and PET-MAD relaxed them, and then, with every mass set to 25 u, melted the middle of the stack at 5000 K, held it at 3200 K for 4.5 ps, cooled it to 1400 K in 9 ps and then to 100 K, and relaxed it. r²SCAN at 500 eV (PAW, Γ point, dipole correction) then relaxed it for up to 12 steps, towards 0.12 eV/Å. Atoms tagged 0 stayed where the potentials put them, and those tagged 2 moved as one body. The undoped stacks' and crystalline oxides' values were calculated beforehand in the DFT code, with the same PAW files. A threshold shift is the vacuum step of a blank, which is the same stack with a layer of HfO₂, less this stack's.", "check_against_measurements": "This method missed its check: for six elements, differences between mean shifts were 0.32 V off, where 0.25 was allowed and predicting no change gives 0.44. That supports a large change's direction, and not its size. The other quantities are unchecked. No measured shift was compared for Ge.", "limits": "There is no silicon channel, gate metal or fixed charge, and the layer was put at the interface by hand. The potentials have no explicit long-range electrostatics. PET-MAD's energies favour large dipoles more than r²SCAN's do, so it probably exaggerates differences between layers. The slab's free faces can set its gap. The melt's height is fixed by an assumed volume for each oxide, which the added thickness mostly repeats.", "note": "This is one small glass. Its step scatters from glass to glass by 0.6 to 1.2 V, depending on the layer, so only the mean of many is a prediction. A state's shares are as the DFT code divides it among the atoms, and another division would give other shares.", "zero_of_the_shifts": "The blank only adds HfO₂ to HfO₂, which should shift nothing, yet its vacuum step lies 0.26 ± 0.05 V from that of the stack with no layer, for an unknown cause. So the zero of these shifts is unsure by about that much, and those from the blank were mostly more negative than the measured ones.", "threshold_shift_of_all_cells_V": {"mean": 0.011, "standard_error": 0.078, "cells": 122, "mean_from_the_stack_with_no_layer": 0.277}, "r2SCAN": {"vacuum_step_hafnia_less_silica_eV": -1.798, "slab_gap_eV": 3.848, "highest_filled_state_shares": {"Si": 0.0, "O": 0.95, "Hf": 0.04, "Ge": 0.01}, "lowest_empty_state_shares": {"Si": 0.05, "O": 0.59, "Hf": 0.07, "Ge": 0.29}, "threshold_shift_V": -0.604, "largest_force_left_eV_per_angstrom": 0.054, "dopants": {"Ge": {"effective_coordination_number": 4.12, "oxygen_bond_angstrom": 1.775, "share_of_its_oxygens_on_Si": 0.45, "share_of_its_oxygens_on_Hf": 0.45}}, "Si_O_Si_bridges": 40, "oxygens_on_one_Si": 16, "O_O_bonds": 0}, "structure_from_the_learned_potentials": {"cell_angstrom": [10.5, 10.5, 29.0], "elements": "Si O O O O O Si Si Si O O Si O O O O Si O Si O O Si Si O O O Si O O Si O O Si Si O Si O Si O O Si Si Si O O O O O Si O O O O O O O O O Si O O O Si O Si O Si O O O Si O Hf Hf Hf O O O O O O O O O O O O Hf Hf Hf O O Hf Hf Hf O Hf Hf O Hf Hf O O O O O Hf O O O Hf Hf O Hf O O O Hf O Hf O O O O O O O O Hf O O O O O O Hf Hf Hf O Hf O O O O O Ge O Ge O Ge O Ge O O O O O O O Ge O O O O Ge Ge Ge O", "tags": "111000101110100101011000000101000111100011001001010100101011011010010101222211222112211111121122212121211122111121112212211112222212212122211122111111111111111111111111", "positions_angstrom": [[8.931, 6.164, 11.321], [9.042, 5.377, 9.88], [4.949, 10.359, 10.243], [1.648, 9.165, 5.586], [3.771, 7.743, 5.208], [7.476, 1.032, 5.849], [4.884, 0.51, 11.752], [8.667, 5.42, 8.262], [4.568, 4.527, 11.94], [3.746, 0.086, 12.802], [5.716, 4.172, 10.808], [5.131, 8.196, 5.995], [2.514, 7.992, 12.213], [7.151, 5.95, 8.142], [3.136, 3.356, 7.151], [6.159, 9.464, 14.692], [9.757, 3.975, 6.24], [9.983, 7.443, 11.554], [4.71, 3.02, 7.123], [5.246, 8.473, 11.884], [2.111, 4.29, 9.279], [0.182, 9.459, 6.202], [2.316, 7.725, 5.904], [6.136, 0.165, 7.871], [9.752, 8.157, 5.864], [8.655, 4.036, 7.428], [6.038, 0.501, 6.311], [6.281, 0.547, 12.555], [9.465, 2.635, 5.434], [1.731, 4.21, 10.84], [4.958, 1.707, 6.185], [1.26, 6.576, 5.485], [10.224, 6.617, 6.049], [3.948, 7.58, 11.462], [4.637, 2.048, 11.29], [5.646, 2.675, 10.167], [10.216, 1.187, 15.917], [5.891, 5.716, 7.153], [1.317, 1.88, 8.453], [0.708, 3.971, 6.957], [6.367, 0.109, 9.456], [2.622, 1.124, 13.331], [0.189, 0.71, 8.611], [9.818, 6.382, 7.621], [1.84, 1.488, 11.972], [0.458, 9.828, 7.778], [9.933, 0.17, 5.486], [6.875, 1.6, 9.987], [9.016, 1.282, 6.202], [0.438, 3.242, 10.978], [6.062, 6.858, 5.979], [10.472, 0.66, 10.224], [9.345, 1.273, 7.823], [4.539, 5.926, 8.045], [3.624, 7.636, 9.88], [2.402, 7.455, 7.514], [9.059, 5.218, 12.68], [9.585, 5.311, 5.311], [0.318, 1.688, 11.471], [1.278, 5.702, 11.134], [4.741, 8.423, 7.566], [7.911, 9.116, 12.802], [0.908, 0.053, 15.6], [5.104, 2.772, 8.667], [7.14, 10.263, 13.692], [5.697, 9.625, 5.488], [1.774, 3.389, 8.022], [7.448, 6.818, 11.276], [5.662, 4.224, 6.553], [3.056, 3.947, 11.72], [3.788, 7.325, 8.321], [7.308, 9.384, 9.985], [4.33, 4.528, 23.352], [7.83, 9.78, 23.37], [6.08, 1.864, 22.256], [7.83, 0.748, 21.978], [2.551, 1.989, 20.21], [7.4, 7.895, 17.83], [6.082, 8.486, 23.74], [4.331, 3.275, 21.767], [7.834, 8.53, 21.785], [5.816, 9.771, 19.773], [7.512, 4.956, 16.946], [6.078, 5.675, 23.785], [6.077, 0.429, 23.792], [2.654, 9.615, 19.646], [4.379, 8.893, 17.65], [9.625, 5.642, 18.03], [4.216, 8.245, 19.538], [2.499, 0.668, 18.458], [5.912, 4.277, 19.147], [4.33, 0.748, 21.97], [7.713, 8.744, 19.694], [1.001, 3.543, 19.594], [4.33, 9.782, 23.367], [0.83, 0.749, 21.971], [0.83, 4.529, 23.358], [6.355, 6.075, 18.253], [4.332, 8.528, 21.784], [5.993, 8.872, 16.536], [7.829, 4.528, 23.356], [2.524, 7.238, 20.16], [2.58, 0.432, 23.788], [8.43, 3.344, 14.987], [8.113, 5.506, 19.353], [0.433, 7.346, 17.736], [2.582, 7.118, 22.265], [9.577, 3.236, 23.731], [0.394, 5.413, 19.474], [2.797, 4.202, 19.005], [4.27, 3.17, 19.646], [0.895, 8.361, 19.562], [9.583, 8.488, 23.741], [7.858, 3.496, 19.593], [9.506, 7.811, 20.071], [0.762, 6.361, 13.83], [7.831, 6.003, 21.972], [9.579, 1.866, 22.26], [3.565, 4.653, 15.855], [9.582, 7.119, 22.266], [2.582, 5.677, 23.785], [2.769, 7.272, 15.898], [9.533, 2.192, 20.101], [8.15, 0.079, 19.053], [4.288, 6.339, 18.305], [2.581, 3.236, 23.723], [0.826, 3.276, 21.774], [9.581, 0.431, 23.792], [2.58, 1.865, 22.254], [7.83, 3.276, 21.77], [6.418, 0.171, 17.147], [9.58, 5.676, 23.786], [0.832, 6.001, 21.971], [8.089, 0.767, 14.515], [0.83, 8.527, 21.784], [9.677, 1.274, 18.215], [0.83, 9.783, 23.366], [6.081, 7.119, 22.264], [6.079, 3.234, 23.725], [0.843, 7.337, 15.785], [9.982, 5.718, 15.815], [6.092, 7.258, 20.058], [4.332, 6.001, 21.967], [2.58, 8.489, 23.738], [4.366, 6.114, 11.917], [6.991, 8.472, 11.469], [4.434, 1.488, 18.461], [9.439, 1.961, 14.334], [9.709, 1.472, 12.628], [4.401, 3.48, 14.841], [2.135, 0.054, 16.616], [6.179, 0.715, 18.776], [6.324, 1.99, 20.085], [0.186, 9.112, 15.449], [5.681, 2.867, 15.865], [1.468, 0.366, 14.14], [5.631, 6.738, 16.228], [5.124, 4.154, 13.416], [1.07, 2.077, 18.163], [7.293, 3.334, 16.332], [9.676, 3.653, 18.186], [7.65, 2.326, 17.791], [3.284, 2.252, 14.307], [0.232, 3.361, 14.141], [9.996, 4.932, 14.167], [1.061, 7.017, 12.192], [3.975, 6.232, 16.542], [0.328, 10.176, 18.722]]}, "structure_after_r2SCAN": {"cell_angstrom": [10.5, 10.5, 29.0], "elements": "Si O O O O O Si Si Si O O Si O O O O Si O Si O O Si Si O O O Si O O Si O O Si Si O Si O Si O O Si Si Si O O O O O Si O O O O O O O O O Si O O O Si O Si O Si O O O Si O Hf Hf Hf O O O O O O O O O O O O Hf Hf Hf O O Hf Hf Hf O Hf Hf O Hf Hf O O O O O Hf O O O Hf Hf O Hf O O O Hf O Hf O O O O O O O O Hf O O O O O O Hf Hf Hf O Hf O O O O O Ge O Ge O Ge O Ge O O O O O O O Ge O O O O Ge Ge Ge O", "tags": "111000101110100101011000000101000111100011001001010100101011011010010101222211222112211111121122212121211122111121112212211112222212212122211122111111111111111111111111", "positions_angstrom": [[8.805, 6.08, 11.29], [9.018, 5.317, 9.862], [4.87, 10.267, 10.18], [1.648, 9.165, 5.586], [3.771, 7.743, 5.208], [7.476, 1.032, 5.849], [4.727, 0.407, 11.683], [8.667, 5.42, 8.262], [4.408, 4.436, 11.987], [3.548, -0.08, 12.655], [5.581, 4.087, 10.887], [5.131, 8.196, 5.995], [2.382, 7.898, 12.2], [7.151, 5.95, 8.142], [3.136, 3.356, 7.151], [5.995, 9.155, 14.548], [9.757, 3.975, 6.24], [9.842, 7.352, 11.583], [4.71, 3.02, 7.123], [5.142, 8.368, 11.839], [2.104, 4.236, 9.311], [0.182, 9.459, 6.202], [2.316, 7.725, 5.904], [6.136, 0.165, 7.871], [9.752, 8.157, 5.864], [8.655, 4.036, 7.428], [6.038, 0.501, 6.311], [6.074, 0.441, 12.566], [9.465, 2.635, 5.434], [1.616, 4.149, 10.839], [4.958, 1.707, 6.185], [1.26, 6.576, 5.485], [10.224, 6.617, 6.049], [3.827, 7.483, 11.47], [4.469, 1.945, 11.224], [5.546, 2.616, 10.191], [10.018, 0.959, 15.764], [5.891, 5.716, 7.153], [1.317, 1.88, 8.453], [0.708, 3.971, 6.957], [6.308, 0.062, 9.452], [2.42, 0.907, 13.251], [0.189, 0.71, 8.611], [9.818, 6.382, 7.621], [1.663, 1.427, 11.944], [0.458, 9.828, 7.778], [9.933, 0.17, 5.486], [6.779, 1.535, 10.056], [9.016, 1.282, 6.202], [0.3, 3.207, 10.967], [6.062, 6.858, 5.979], [10.384, 0.62, 10.192], [9.345, 1.273, 7.823], [4.539, 5.926, 8.045], [3.557, 7.556, 9.883], [2.402, 7.455, 7.514], [8.869, 5.086, 12.609], [9.585, 5.311, 5.311], [0.152, 1.647, 11.442], [1.188, 5.664, 11.051], [4.741, 8.423, 7.566], [7.787, 9.026, 12.693], [0.646, -0.218, 15.419], [5.104, 2.772, 8.667], [6.947, 10.073, 13.628], [5.697, 9.625, 5.488], [1.774, 3.389, 8.022], [7.32, 6.713, 11.181], [5.662, 4.224, 6.553], [2.892, 3.861, 11.782], [3.788, 7.325, 8.321], [7.223, 9.302, 9.929], [4.016, 4.21, 23.181], [7.516, 9.463, 23.199], [5.765, 1.546, 22.084], [7.516, 0.431, 21.807], [2.252, 1.668, 20.041], [7.118, 7.569, 17.671], [5.767, 8.169, 23.569], [4.017, 2.958, 21.596], [7.519, 8.212, 21.614], [5.514, 9.45, 19.615], [7.245, 4.667, 16.826], [5.763, 5.358, 23.614], [5.762, 0.112, 23.62], [2.347, 9.302, 19.478], [4.104, 8.569, 17.491], [9.319, 5.348, 17.894], [3.911, 7.94, 19.373], [2.206, 0.349, 18.293], [5.614, 3.952, 18.985], [4.016, 0.43, 21.799], [7.409, 8.423, 19.529], [0.706, 3.222, 19.417], [4.015, 9.465, 23.196], [0.515, 0.432, 21.8], [0.515, 4.212, 23.187], [6.048, 5.754, 18.116], [4.018, 8.21, 21.613], [5.725, 8.537, 16.372], [7.514, 4.21, 23.185], [2.208, 6.932, 19.994], [2.266, 0.115, 23.617], [8.14, 3.11, 14.845], [7.81, 5.178, 19.221], [0.107, 7.075, 17.613], [2.267, 6.8, 22.094], [9.262, 2.918, 23.56], [0.118, 5.095, 19.304], [2.506, 3.858, 18.812], [3.973, 2.839, 19.467], [0.584, 8.057, 19.419], [9.269, 8.171, 23.57], [7.561, 3.18, 19.435], [9.19, 7.472, 19.913], [0.624, 6.139, 13.756], [7.516, 5.686, 21.801], [9.265, 1.549, 22.088], [3.23, 4.368, 15.799], [9.267, 6.802, 22.095], [2.267, 5.359, 23.614], [2.459, 7.015, 15.814], [9.229, 1.868, 19.929], [7.832, -0.235, 18.892], [3.978, 6.03, 18.197], [2.267, 2.919, 23.552], [0.511, 2.958, 21.603], [9.267, 0.114, 23.621], [2.266, 1.548, 22.083], [7.515, 2.959, 21.599], [6.119, -0.162, 16.981], [9.265, 5.359, 23.615], [0.517, 5.683, 21.8], [7.887, 0.55, 14.475], [0.516, 8.209, 21.613], [9.379, 0.955, 18.053], [0.516, 9.465, 23.195], [5.766, 6.801, 22.093], [5.764, 2.917, 23.554], [0.541, 7.122, 15.685], [9.694, 5.511, 15.681], [5.798, 6.948, 19.898], [4.017, 5.684, 21.796], [2.266, 8.171, 23.567], [4.215, 6.025, 11.985], [6.867, 8.363, 11.38], [4.134, 1.156, 18.289], [9.207, 1.772, 14.254], [9.497, 1.37, 12.539], [4.133, 3.241, 14.802], [1.842, -0.3, 16.465], [5.898, 0.386, 18.61], [6.016, 1.668, 19.918], [-0.139, 8.873, 15.262], [5.393, 2.601, 15.825], [1.266, 0.07, 13.978], [5.313, 6.408, 16.102], [4.922, 3.994, 13.458], [0.768, 1.747, 18.005], [7.032, 3.051, 16.196], [9.381, 3.354, 18.023], [7.372, 2.006, 17.631], [3.055, 1.983, 14.286], [0.014, 3.173, 14.107], [9.827, 4.752, 14.049], [0.936, 6.918, 12.163], [3.648, 5.952, 16.446], [0.013, 9.861, 18.566]]}, "run_times": ["melt and quench of 2 cells with the learned potential PET-MAD, 64 runs (168 atoms): 2,081 to 5,471 s each on 4 vCPUs (AMD EPYC, Intel Xeon).", "r²SCAN relaxation, 127 runs (168 atoms): 105 to 749 s each on 16 vCPUs (AMD EPYC, Intel Xeon).", "HSE06 single point, 4 runs (168 atoms): 431 to 1,491 s each on 16 vCPUs (AMD EPYC, Intel Xeon)."]}